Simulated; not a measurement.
{"formula": "Am3SbTe2", "space_group": "Immm", "property": "band gap", "method": {"name": "HSE06, without phonons or spin–orbit coupling", "program": "dft"}, "notes": ["HSE06 exaggerates a metal's splitting of the spins, and can make a half-metal of one that really has no such gap, or no moments.", "The calculation keeps the crystal's symmetry, so it could miss a gap that needs orbitals or charges to order, or atoms to pair.", "The remaining notes are on the crystal's structure and ground state.", "Nearly all the compounds of Am from which the hull is built are copies of like elements' compounds, so a missing competing phase is likelier than usual.", "A partly filled 5f shell has several states in r²SCAN, and a calculation can end in one that is up to 0.1 eV per atom above the lowest, with another gap and another ranking of the magnetic orders. In our tests, r²SCAN's volumes for metals with moments on americium ran from 4 to 15% too large. In our tests against measurement, r²SCAN bound trivalent americium too weakly, by about 0.8 eV for each Am atom, and tetravalent by 0.4. So it can make americium divalent where it really isn't.", "The ground state's moments on americium are the spins alone, without the orbital moments that spin–orbit coupling brings. In trivalent americium, the usual kind, the orbital moment cancels the spin, so americium may really have no moment.", "DFT can miss strong correlation in the 5f bands of americium, so the real states at the Fermi level may be quite different.", "r²SCAN+rVV10 can give a metal moments that are too large, or that the real one lacks, and can choose the wrong order."], "caution": "Some of these results are doubtful; see the notes after them.", "values": {"band_gap_eV": 0.0, "gap_of_one_spin_eV": 1.25}, "structure": {"cell": {"a": 4.514, "b": 6.384, "c": 13.563}, "sites": [["Am", "2a", 0, 0, 0], ["Am", "4i", 0, 0, 0.3367], ["Sb", "2d", 0.5, 0, 0.5], ["Te", "4j", 0.5, 0, 0.1684]], "relaxed_in": "r²SCAN+rVV10", "starting_structure": "a guess, made by putting other elements into another crystal's structure, with its cell estimated from like compounds, by learned potentials and a fit to DFT's volumes"}, "ground_state": {"method": "r²SCAN+rVV10", "program": "dft", "energy_above_hull_meV_per_atom": 0, "band_gap_eV": 0.0, "band_gap_with_spin_orbit_eV": 0.0, "magnetic_order": "ferromagnetic"}, "notes_on_the_results": {"notes": ["It is a half-metal in HSE06: the minority spin has a gap of 1.25 eV, with the Fermi level about 0.3 eV above the gap's lower edge.", "In r²SCAN+rVV10 it is a half-metal too.", "The remaining notes are on the crystal's structure and ground state.", "Spin–orbit coupling takes the ground state's density of states at the Fermi level from 0.67 to 1.73 per eV per atom. So large a change may come from a sharp peak, and is then unreliable."], "on_the_method": {"known_error": "In our tests HSE06 and r²SCAN disagreed on which magnets are half-metals, as on Co₂MnSi and Co₂FeSi, and we have no test of one spin's gap against measurement."}}, "run_times": {"this_property": ["HSE06 single point with band energies, 2 runs (6 atoms, 72 k-points, bands at 7 k-points, spin-polarised): 3.7 to 3.9 min each on 16 vCPUs (Intel Xeon).", "PBEsol+U single point, 3 runs (6 atoms, 16 k-points, spin-polarised): 10 to 12 s each on 4 vCPUs (Intel Xeon), summing to 32 s.", "PBEsol+U search for the lowest filling of the orbitals (6 atoms, 16 k-points, spin-polarised, light settings): 12 s on 4 vCPUs (Intel Xeon).", "Together these used 2.1 vCPU-hours."]}}